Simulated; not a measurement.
{"formula": "CdI2Cl8", "space_group": "C2/c", "property": "orbital make-up of the electronic states", "method": {"name": "r²SCAN+rVV10, with Löwdin's projections of the states", "program": "our DFT code", "known_error": "In our tests on 61 crystals, our DFT code and VASP agreed within 0.05 eV on a centre and 1 point on a share nine times in ten, but another choice of orbitals often changes a share by 10 to 60% of itself, and typically moves a centre by 0.1 eV, or by 0.3 for an early metal's d and 0.7 for a metal's p."}, "notes": ["Our DFT code projects the states on free atoms' orbitals, made orthogonal by Löwdin's method, and our own script averages over energy, so counts and shares are approximate.", "A shell's centre is the mean energy of the middle 80% of its filled states, over all its element's atoms, and its marks are the means around their 10% and 90% points. Its count includes its share of the bonds, so a formally empty shell has one too.", "In our tests against measurement (in arXiv:1505.05245 and arXiv:2007.11150), r²SCAN put the d states of Zn and Cd 1.6 to 3.2 eV too high.", "Energies are from the valence-band top, and states are counted down to −17 eV. A shell may have gaps between its marks, so its centre is a mean and needn't be a level. Weight in a distant band can pull a mark far out, and the centre too.", "The shares of the highest filled and the lowest empty state are means over any states that are degenerate with them. Those within 0.3 eV can differ, since a flatter band nearby can outweigh that state.", "The rest of the states lies in shells that aren't named, such as most elements' outer s, or in no orbital, as between the atoms. Most metals' empty p shells aren't projected on, so their neighbours' counts and shares take in part of that weight.", "These states are calculated without spin–orbit coupling, which would split I 5p.", "The remaining notes are on the crystal's structure and ground state.", "The gap of a halide in r²SCAN+rVV10 is typically 25 to 35% too narrow, by our tests.", "With spin–orbit coupling a gap in r²SCAN+rVV10 is usually too narrow, so it needn't be nearer the real one than the gap without."], "caution": "The crystal's structure or ground state is in some doubt; see the notes after the results.", "structure": {"cell": {"a": 15.006, "b": 7.894, "c": 12.964, "beta": 122.61}, "sites": [["Cd", "4e", 0, 0.1573, 0.25], ["I", "8f", 0.2389, 0.5013, 0.4906], ["Cl", "8f", 0.0849, 0.1338, 0.4803], ["Cl", "8f", 0.0859, 0.374, 0.9733], ["Cl", "8f", 0.136, 0.3945, 0.2712], ["Cl", "8f", 0.1432, 0.0873, 0.787]], "relaxed_in": "r²SCAN+rVV10", "starting_structure": "a calculated one from the Alexandria database"}, "values": {"filled_shells": {"Cd 4d": {"electrons_per_atom": 10.0, "centre_eV": -7.15, "lower_mark_eV": -7.3, "upper_mark_eV": -6.7}, "I 5p": {"electrons_per_atom": 4.0, "centre_eV": null, "lower_mark_eV": null, "upper_mark_eV": -0.2}, "Cl 3p": {"electrons_per_atom": 5.4, "centre_eV": -1.98, "lower_mark_eV": -4.6, "upper_mark_eV": -0.8}}, "shares_within_0.3_eV_of_the_valence_band_top_percent": {"Cl 3p": 59, "I 5p": 39, "the rest": 1}, "shares_within_0.3_eV_of_the_conduction_band_bottom_percent": {"I 5p": 49, "Cl 3p": 45, "the rest": 7}, "shares_of_the_highest_filled_state_percent": {"Cl 3p": 61, "I 5p": 38, "the rest": 1}, "shares_of_the_lowest_empty_state_percent": {"I 5p": 50, "Cl 3p": 43, "the rest": 7}}, "ground_state": {"method": "r²SCAN+rVV10", "program": "our DFT code", "energy_above_hull_meV_per_atom": 27, "magnetic_order": "none"}, "notes_on_the_results": {"notes": ["Part of I 5p lies far down, among the s bands, which pull its lower mark down to −9.0 eV, and can pull its centre too, which comes out at −3.69 eV, so neither is given as a value.", "The remaining notes are on the crystal's structure and ground state.", "The crystal's relaxation moved far from the starting structure."]}, "run_times": {"this_property": ["Our DFT code, r²SCAN+rVV10 single point with density of states (22 atoms, 4×4×4 k-mesh, 9×9×9 k-mesh for the density of states): 3.2 min on 16 vCPUs (Intel Xeon)."]}}